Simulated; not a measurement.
{"formula": "SrGeRuO6", "space_group": "P-31c", "property": "magnetic ordering temperature, exchange couplings and magnons", "method": {"name": "r²SCAN linear response, with a classical Monte Carlo", "program": "The DFT code and UppASD 6.0.2", "known_error": "On insulators it came within a fifth of the measured ordering temperature for 10 of 16 in our first test, but within a quarter for only 3 of 11 in a second, where it gave 0.5 to 5 times the measured one."}, "notes": ["These values belong to the calculated collinear order, which may well not be the real one, and another order would have others.", "The spins are turned slightly, with all the electrons free to relax, and the energy is mapped on E = −Σ J e·e over pairs of unit vectors, so a positive J favours parallel spins.", "The response is on a k-mesh of 72 points, with 372 empty bands and a smearing of 0.05 eV.", "The model leaves out anisotropy, which can hold a collinear order against a small gain.", "The Curie–Weiss temperature is much rougher than an ordering temperature, and can have the wrong sign where couplings compete.", "A coupling's neighbours are the number of such pairs that an atom of its first site has, on average.", "With the same couplings, quantum spins S would have mean-field and Curie–Weiss temperatures (S + 1)/S times as large as these classical ones.", "The remaining notes are on the crystal's structure and ground state.", "r²SCAN can choose the wrong magnetic order, or give one to a crystal that really has none."], "caution": "Some of these results are doubtful; see the notes after them.", "values": {"neel_temperature_K": null, "mean_field_temperature_K": null, "curie_weiss_temperature_K": -50, "model_keeps_the_order": false, "magnon_bandwidth_meV": null, "mean_spins_with_what_they_induce_μB": {"Ru": 1.89}, "chief_couplings": [{"pair": "Ru–Ru", "distance_Å": 5.07, "neighbours": 4, "spins": "opposed", "J_meV": -3.63}, {"pair": "Ru–Ru", "distance_Å": 5.07, "neighbours": 2, "spins": "parallel", "J_meV": 0.66}, {"pair": "Ru–Ru", "distance_Å": 6.12, "neighbours": 6, "spins": "half opposed", "J_meV": {"from": -0.23, "to": 0.32}}, {"pair": "Ru–Ru", "distance_Å": 7.95, "neighbours": 6, "spins": "half opposed", "J_meV": {"from": -0.21, "to": 0.06}}]}, "structure": {"cell": {"a": 5.073, "c": 10.736}, "sites": [["Sr", "2b", 0, 0, 0], ["Ge", "2c", "1/3", "2/3", 0.25], ["Ru", "2d", "2/3", "1/3", 0.25], ["O", "12i", 0.0026, 0.3878, 0.1505]], "relaxed_in": "r²SCAN", "starting_structure": "a calculated one from the Alexandria database"}, "ground_state": {"method": "r²SCAN", "program": "dft", "energy_above_hull_meV_per_atom": 52, "magnetic_order": "antiferromagnetic"}, "notes_on_the_results": {"notes": ["In this calculation it is an insulator, with a gap of 0.49 eV. That is judged on a k-mesh, between whose points so narrow a gap may close. The moment on O (0.12 μB) counts as induced, and not as a spin.", "All of one atom's couplings add up to: Ru +15.8 meV. In such a sum each counts as positive where it favours this order. The model fades them out between 7 and 14 Å, and each sum is of the faded ones, though the chief couplings are given whole. Pairs that the crystal's symmetry relates have different couplings in this order, which no Heisenberg model on a rigid lattice would give. One cause may be that the order strains the cell, so that the pairs' lengths differ from those listed by up to 0.17 Å. The couplings are therefore averaged, and then add up to: Ru +4.35 meV. In the model, parallel spins lie 8.6 meV per spin above this order, with the structure held.", "Cooled in UppASD, the model ends in a spiral or canted state, 1.3 meV per spin below this order. That gain is 37.6% of the cooled state's energy. In that state the Ru–Ru pairs at 5.07 Å that are parallel in this order have a mean cosine of −0.50, and the Ru–Ru pairs at 5.07 Å that are opposed in this order have a mean cosine of −0.50. That is for the averaged couplings. With those that were calculated, a small turn lowers this order's energy.", "In a classical Monte Carlo (UppASD) the cooled state orders at 7.8 K, against 27 K in mean field. Since that state isn't the collinear order that was calculated, neither of its temperatures is given as a value. Couplings from small turns may not hold so far from the calculated order, so they suggest only that turning some spins would lower it. In two directions or three the order has next to no stiffness against a slow twist, since its couplings are weak there, or cancel. The Monte Carlo's figure then rests on what little holds the order together, and on the shape of the sample that was simulated, so it isn't given as a value. Whether and where the real crystal orders would also depend on quantum fluctuations and on the anisotropy, which is left out.", "In our tests this response put near neighbours' couplings up to about 4 meV too far in favour of the order that it started from. With couplings as weak as these, that can decide whether the order is stable, and raise its temperature and its magnons' energies and speeds.", "The remaining notes are on the crystal's structure and ground state.", "A distortion to a lower symmetry strains the crystal by up to 2.6% and shifts atoms by up to 0.09 Å, which is averaged out in the structure that is given.", "Without a U, the gap in r²SCAN of a compound with moments on an open d shell can be several times too narrow.", "The ground state leaves out spin–orbit coupling, which is strong on Ru, and can change or remove the moments, and with them the order and any gap."]}, "run_times": {"this_property": ["r²SCAN single point (36 atoms, 36 k-points, spin-polarised, light settings): 13 s on 16 vCPUs (AMD EPYC).", "r²SCAN single point with exchange couplings (36 atoms, 72 k-points, spin-polarised): 21 min on 32 vCPUs (AMD EPYC).", "UppASD, classical Heisenberg Monte Carlo temperature scan with the model's ground state (4 spins and 208 couplings per cell, supercells of some thousands of spins): 29 s on 16 vCPUs (Intel Xeon).", "Together these used 11 vCPU-hours."]}}